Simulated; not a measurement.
{"formula": "Ca2NiPd3Ga4", "space_group": "P-4m2", "property": "plasma frequency and Fermi velocity", "method": {"name": "r²SCAN", "program": "The DFT code and BoltzTraP2 26.3.1", "known_error": "In our tests on 28 metals, its plasma frequencies missed the measured ones by 13% in the median and were mostly too high, most of all in the magnets Fe and FeSn, at 1.7 and 2.6 times the measured."}, "notes": ["BoltzTraP2 interpolated the bands from 720 irreducible k-points. The sums over the Fermi surface are at 300 K, without spin–orbit coupling. The plasma frequency is Drude's, unscreened. All electrons are taken to have one mean free path λ, which isn't calculated. Correlations that make electrons heavier are left out.", "These are the figures of the magnetic order that is given, and can change much with that order."], "caution": "The crystal's structure or ground state is in some doubt; see the notes after the results.", "values": {"plasma_frequency_eV": 4.72, "rms_fermi_velocity_1e5_m_per_s": 5.27, "resistivity_times_mean_free_path_1e-16_ohm_m2": 12.8, "lowest_plasma_frequency_eV": 4.17, "highest_plasma_frequency_eV": 4.98, "resistivity_times_mean_free_path_along_best_axis_1e-16_ohm_m2": 10.8, "resistivity_times_mean_free_path_along_worst_axis_1e-16_ohm_m2": 20.0, "spin_polarisation_of_current_percent": 11}, "structure": {"cell": {"a": 4.141, "c": 10.623}, "sites": [["Ca", "2g", 0, 0.5, 0.2456], ["Ni", "1a", 0, 0, 0], ["Pd", "1b", 0.5, 0.5, 0], ["Pd", "2g", 0, 0.5, 0.6401], ["Ga", "1c", 0.5, 0.5, 0.5], ["Ga", "1d", 0, 0, 0.5], ["Ga", "2g", 0, 0.5, 0.8767]], "relaxed_in": "r²SCAN", "starting_structure": "a calculated one from the Alexandria database"}, "ground_state": {"method": "r²SCAN", "program": "dft", "energy_above_hull_meV_per_atom": 44, "magnetic_order": "ferromagnetic", "kind_of_order_is_decided_in_this_method": false}, "notes_on_the_results": {"notes": ["The plasma frequency is 4.98 eV in the ab plane and 4.17 along c, with a root mean square of 4.72.", "The resistivity times λ is 10.8 × 10⁻¹⁶ Ω m² in the ab plane and 20.0 along c, with a harmonic mean of 12.8.", "The mean plasma frequency is 3.52 eV for the majority spin and 3.15 eV for the minority spin, which add in squares. In these sums the two spins have 0.28 and 0.28 states per eV and atom, with root-mean-square velocities of 5.54 and 4.98 × 10⁵ m/s. With one relaxation time, the current's spin polarisation is 11%, in favour of the majority spin.", "The remaining notes are on the crystal's structure and ground state.", "The magnetic order is undecided, since the lowest states are too close to rank with confidence. DFT often gives a metal weak moments that the real one lacks, so this one's may not be real."]}, "run_times": {"this_property": ["r²SCAN single point with band energies, 8 runs (10 atoms, 576 k-points, spin-polarised): from 25 s (bands at 50 k-points) to 78 s (bands at 360 k-points) on 16 vCPUs (AMD EPYC), summing to 7.8 min.", "BoltzTraP2, band interpolation and Boltzmann transport, 4 runs (10 atoms, 20 bands): from 11 s (50 irreducible k-points) to 28 s (720 irreducible k-points) on 4 vCPUs (Intel Xeon), summing to 76 s.", "Together these used 2.2 vCPU-hours."]}}